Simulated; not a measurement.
{"formula": "HoTaO4", "space_group": "P2/c", "property": "dielectric response", "method": {"name": "r²SCAN perturbation theory, at 0 K", "program": "our DFT code", "known_error": "In our tests against measurements, in r²SCAN, electronic permittivities under 5, in transition metals' compounds, were typically 10% off (4 crystals), and static ones under 20 were 4% off (85, mostly measured at room temperature); in oxides with 4f in the core, three electronic ones were within 7% and four static ones under 30 were 1 to 22% off."}, "notes": ["The indices and the reflectance, at normal incidence, hold well below the gap and above the vibrations, and the polarisability is by Clausius and Mossotti's relation. A single permittivity is a mean over directions, and the single index and the reflectance follow from the mean electronic permittivity. The principal indices are listed lowest first, and the birefringence is their spread.", "Tensors have x along a and y in the plane of a and b, and a Born tensor is that of the atom at its site's listed position, with a row for each direction of the field. An element's sites are numbered in the structure's order.", "The listed frequencies are harmonic, at Γ and transverse, with each degenerate set given once. Stability away from Γ wasn't calculated.", "The values leave out spin–orbit coupling.", "The remaining notes are on the crystal's structure and ground state.", "Ho is calculated as trivalent, with its 4f electrons held in the core, so their moment and levels are left out. Its PAW file is pslibrary's, regenerated with an added f projector that was set by agreement with VASP.", "The gap in r²SCAN is usually too narrow, but the 4f levels that are left out, above all Pr's and Tb's, can really lie inside a wide gap, and make the real one narrower still.", "The ground state's values with spin–orbit coupling are our DFT code's without it, plus the changes that VASP finds in r²SCAN, since our DFT code can't add it with our PAW files that hold 4f electrons in the core."], "structure": {"cell": {"a": 5.092, "b": 5.421, "c": 5.284, "beta": 96.42}, "sites": [["Ho", "2e", 0, 0.2347, 0.25], ["Ta", "2f", 0.5, 0.6968, 0.25], ["O", "4g", 0.2502, 0.0811, 0.5975], ["O", "4g", 0.2663, 0.4378, 0.9907]], "relaxed_in": "r²SCAN", "starting_structure": "a calculated one from the Materials Project"}, "values": {"static_permittivity": 15.8, "electronic_permittivity": 4.33, "ionic_permittivity": 11.5, "refractive_index": 2.08, "principal_refractive_indices": [2.048, 2.059, 2.135], "birefringence": 0.087, "reflectance_below_the_gap": 0.123, "electronic_polarisability_Å3_per_formula_unit": 9.1, "static_permittivity_tensor": [[19.3, 0, 3.3], [0, 13.4, 0], [3.3, 0, 14.6]], "electronic_permittivity_tensor": [[4.46, 0, 0.16], [0, 4.24, 0], [0.16, 0, 4.29]], "born_charges_e": [{"site": "Ho", "mean": 4.18, "tensor": [[4.63, 0, 0.14], [0, 3.84, 0], [0.16, 0, 4.07]]}, {"site": "Ta", "mean": 5.52, "tensor": [[5.56, 0, 0.38], [0, 5.55, 0], [0.46, 0, 5.44]]}, {"site": "O1", "mean": -2.44, "tensor": [[-2.57, -1.04, -0.82], [-1.12, -2.59, -0.32], [-0.9, -0.3, -2.17]]}, {"site": "O2", "mean": -2.41, "tensor": [[-2.53, 0.1, 0.56], [0.02, -2.11, -0.51], [0.59, -0.5, -2.59]]}], "infrared_active_frequencies_cm-1": [138, 141, 159, 198, 264, 266, 304, 321, 387, 416, 537, 550, 618, 659, 799], "permittivity_that_each_adds": [0.39, 0.91, 1.57, 1.83, 1.14, 0.02, 1.99, 0.09, 1.01, 0.71, 0.8, 0.05, 0.34, 0.58, 0.05], "other_optical_frequencies_cm-1": [109, 110, 125, 147, 181, 182, 226, 284, 284, 356, 419, 431, 508, 509, 664, 670, 700, 818], "highest_polar_longitudinal_frequency_cm-1": 833}, "ground_state": {"method": "r²SCAN", "program": "our DFT code", "energy_above_hull_meV_per_atom": 0, "magnetic_order_without_4f_moments": "none"}, "notes_on_the_results": {"notes": ["Of the 11.5 that the ions add to the mean permittivity, 1.99 comes from the vibration at 304 cm⁻¹ (kinetic energy 87% O and 11% Ta), 1.83 from that at 198 cm⁻¹ (89% O) and 1.57 from that at 159 cm⁻¹ (39% Ho, 32% O and 29% Ta). The lowest vibration that adds 0.1 or more is at 138 cm⁻¹ (57% Ho and 39% Ta), and adds 0.39. The polar vibrations' mean frequency, weighted by what each adds and taken over inverse squares, is 224 cm⁻¹.", "The lowest optical vibration's kinetic energy is 62% Ho and 35% Ta, and the highest one's 97% O.", "The structure's symmetry forbids piezoelectricity."]}, "run_times": {"this_property": ["Our DFT code, r²SCAN DFPT Γ-point phonons, permittivity and Born charges with their ground state (12 atoms, 72 k-points, 288-point k-mesh for the field's response in a reduced basis, 8×8×8 k-mesh for the sum of the electric susceptibility): 3.6 min on 16 vCPUs (Intel Xeon)."]}}